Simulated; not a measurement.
{"series": "Exchange of Cl in MOCl3 with NH3, in the gas", "what_changes": "the central atom, M", "about": "These values are gathered from the members' own records, and the series may have further members that aren't given here. A pair of members is compared in the methods that have both. The methods disagree on it if two put it in opposite orders, each by more than any stated margin, and it's otherwise too close to tell if one is within that margin. Signs are counted likewise. A percentage is null where the mean size is within the margin. Agreement between methods doesn't show that they're right.", "quantities": [{"quantity": "the reaction's enthalpy at 298 K, in kJ/mol", "methods_and_checks": ["Single points, in Gaussian bases, on PBE0-D3(BJ) structures, with shared vibrational and spin–orbit terms. CCSD(T) is in a triple-zeta basis, with MP2's correction to quadruple zeta. A member may never have been made. The check that follows covers only the members that are marked as within it. On 30 measured exchange enthalpies (nearly all the mean, per ligand, of replacing all of a centre's halides, methyls or hydrides with HF or water), ωB97M-V is off by a mean of 5 kJ/mol (11%), and passes the marks that were set beforehand."], "members": [{"member": "VOCl3", "ωB97M-V": 21.5, "PBE0-D3(BJ)": 27.1, "r²SCAN-D4": 31.5, "ωB97M(2)": 30.4, "CCSD(T)": 18.3}, {"member": "MoOCl3", "ωB97M-V": 33.2, "PBE0-D3(BJ)": 37.0, "r²SCAN-D4": 40.6, "ωB97M(2)": 37.8, "CCSD(T)": 32.3}, {"member": "POCl3", "ωB97M-V": -26.5, "PBE0-D3(BJ)": -23.4, "r²SCAN-D4": -21.4, "ωB97M(2)": -26.6, "CCSD(T)": -26.7}], "agreement": {"margin": 4.0, "all methods": {"on_each_member's_sign": {"agree": 3, "disagree": 0}, "on_each_pair's_order": {"agree": 3, "disagree": 0}}, "PBE0-D3(BJ) against ωB97M-V": {"on_each_member's_sign": {"agree": 3, "disagree": 0}, "on_each_pair's_order": {"agree": 3, "disagree": 0}, "mean_difference": 4.17, "mean_absolute_difference_as_percent_of_the_mean_size": 15.4, "mean_absolute_difference_in_changes_between_members_as_percent_of_their_mean_size": 4.2}, "r²SCAN-D4 against ωB97M-V": {"on_each_member's_sign": {"agree": 3, "disagree": 0}, "on_each_pair's_order": {"agree": 3, "disagree": 0}, "mean_difference": 7.5, "mean_absolute_difference_as_percent_of_the_mean_size": 27.7, "mean_absolute_difference_in_changes_between_members_as_percent_of_their_mean_size": 8.2}, "ωB97M(2) against ωB97M-V": {"on_each_member's_sign": {"agree": 3, "disagree": 0}, "on_each_pair's_order": {"agree": 3, "disagree": 0}, "mean_difference": 4.47, "mean_absolute_difference_as_percent_of_the_mean_size": 16.7, "mean_absolute_difference_in_changes_between_members_as_percent_of_their_mean_size": 15.1}, "CCSD(T) against ωB97M-V": {"on_each_member's_sign": {"agree": 3, "disagree": 0}, "on_each_pair's_order": {"agree": 3, "disagree": 0}, "mean_difference": -1.43, "mean_absolute_difference_as_percent_of_the_mean_size": 5.3, "mean_absolute_difference_in_changes_between_members_as_percent_of_their_mean_size": 5.0}}}, {"quantity": "the saddle point's enthalpy over the separate reactants at 298 K, in kJ/mol", "methods_and_checks": ["Single points, in Gaussian bases, on PBE0-D3(BJ) structures, with shared vibrational and spin–orbit terms. CCSD(T) is in a triple-zeta basis, with MP2's correction to quadruple zeta. A member may never have been made. The check that follows covers only the members that are marked as within it. A check on 9 measured activation energies (of β-hydride elimination from alkyls of B, Al and Ga, and of the decay of SiH4, Si2H6 and GeH4) missed its marks, as only 5 gave a saddle in PBE0. With ωB97M-V added for such saddles, 9 of the same cases give one, and ωB97M-V is off by a mean of 10 kJ/mol (6.3%), and most on Si2H6, whose saddle lies under its products. Its changes between like molecules are 83% off, and too few are clear for a verdict. Any complex of the two reactants isn't calculated here. Where a Lewis acid meets a base such as NH3 or H2O, the barrier from their complex can be higher by 100 kJ/mol or more."], "members": [{"member": "VOCl3", "ωB97M-V": 77.5, "PBE0-D3(BJ)": 65.2, "r²SCAN-D4": 62.5, "ωB97M(2)": 83.3, "CCSD(T)": 77.8}, {"member": "MoOCl3", "ωB97M-V": 34.2, "PBE0-D3(BJ)": 33.2, "r²SCAN-D4": 34.5, "ωB97M(2)": 36.3, "CCSD(T)": 32.8}, {"member": "POCl3", "ωB97M-V": 100.4, "PBE0-D3(BJ)": 90.5, "r²SCAN-D4": 89.5, "ωB97M(2)": 103.7, "CCSD(T)": 106.8}], "agreement": {"margin": 4.0, "all methods": {"on_each_member's_sign": {"agree": 3, "disagree": 0}, "on_each_pair's_order": {"agree": 3, "disagree": 0}}, "PBE0-D3(BJ) against ωB97M-V": {"on_each_member's_sign": {"agree": 3, "disagree": 0}, "on_each_pair's_order": {"agree": 3, "disagree": 0}, "mean_difference": -7.73, "mean_absolute_difference_as_percent_of_the_mean_size": 10.9, "mean_absolute_difference_in_changes_between_members_as_percent_of_their_mean_size": 17.1}, "r²SCAN-D4 against ωB97M-V": {"on_each_member's_sign": {"agree": 3, "disagree": 0}, "on_each_pair's_order": {"agree": 3, "disagree": 0}, "mean_difference": -8.53, "mean_absolute_difference_as_percent_of_the_mean_size": 12.4, "mean_absolute_difference_in_changes_between_members_as_percent_of_their_mean_size": 23.1}, "ωB97M(2) against ωB97M-V": {"on_each_member's_sign": {"agree": 3, "disagree": 0}, "on_each_pair's_order": {"agree": 3, "disagree": 0}, "mean_difference": 3.73, "mean_absolute_difference_as_percent_of_the_mean_size": 5.3, "mean_absolute_difference_in_changes_between_members_as_percent_of_their_mean_size": 5.6}, "CCSD(T) against ωB97M-V": {"on_each_member's_sign": {"agree": 3, "disagree": 0}, "on_each_pair's_order": {"agree": 3, "disagree": 0}, "mean_difference": 1.77, "mean_absolute_difference_as_percent_of_the_mean_size": 3.8, "mean_absolute_difference_in_changes_between_members_as_percent_of_their_mean_size": 11.8}}}]}